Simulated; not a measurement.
{"series": "Ions by the loss of O from SeO2X2, in the gas", "what_changes": "the ligand X", "about": "These values are gathered from the members' own records, and the series may have further members that aren't given here. A pair of members is compared in the methods that have both. The methods disagree on it if two put it in opposite orders, each by more than any stated margin, and it's otherwise too close to tell if one is within that margin. Signs are counted likewise. A percentage is null where the mean size is within the margin. Agreement between methods doesn't show that they're right.", "quantities": [{"quantity": "the threshold at 0 K of dissociative attachment, with the electron on what is lost, in eV", "methods_and_checks": ["A threshold is the least energy that an electron has to bring for the parts at rest, with no barrier or resonance calculated, and a negative one means that the step gives out energy. Single points in PySCF, in a triple-zeta basis with diffuse functions (quadruple zeta for CCSD(T)), on ωB97X-D3(BJ) structures, with a shared spin–orbit shift and, unless the value is vertical, zero-point energy. A member may never have been made. Each ion has the lowest form that any start reached. Other isomers weren't searched for, and may lie lower. Thresholds of attachment aren't checked against measurements."], "members": [{"member": "e⁻ + SeO2F2 → SeOF2 + O⁻ (X = F)", "ωB97M-V": 0.56, "PBE0-D3(BJ)": 0.73, "r²SCAN-D4": 0.76, "B2GP-PLYP-D3(BJ)": 0.67, "CCSD(T)": 0.84}, {"member": "e⁻ + SeO2Cl2 → SeOCl2 + O⁻ (X = Cl)", "ωB97M-V": 0.66, "PBE0-D3(BJ)": 0.79, "r²SCAN-D4": 0.81, "B2GP-PLYP-D3(BJ)": 0.76, "CCSD(T)": 0.9}, {"member": "e⁻ + SeO2Br2 → SeOBr2 + O⁻ (X = Br)", "ωB97M-V": 0.72, "PBE0-D3(BJ)": 0.84, "r²SCAN-D4": 0.86, "B2GP-PLYP-D3(BJ)": 0.82, "CCSD(T)": 0.93}, {"member": "e⁻ + SeO2(OH)2 → SeO(OH)2 + O⁻ (X = OH, hydroxo)", "ωB97M-V": 0.92, "PBE0-D3(BJ)": 1.08, "r²SCAN-D4": 1.11, "B2GP-PLYP-D3(BJ)": 1.03, "CCSD(T)": 1.19}], "agreement": {"margin": 0.05, "all methods": {"on_each_member's_sign": {"agree": 4, "disagree": 0}, "on_each_pair's_order": {"agree": 4, "disagree": 0, "too_close_to_tell": 2}}, "PBE0-D3(BJ) against ωB97M-V": {"on_each_member's_sign": {"agree": 4, "disagree": 0}, "on_each_pair's_order": {"agree": 5, "disagree": 0, "too_close_to_tell": 1}, "mean_difference": 0.145, "mean_absolute_difference_as_percent_of_the_mean_size": 20.3, "mean_absolute_difference_in_changes_between_members_as_percent_of_their_mean_size": 15.8}, "r²SCAN-D4 against ωB97M-V": {"on_each_member's_sign": {"agree": 4, "disagree": 0}, "on_each_pair's_order": {"agree": 4, "disagree": 0, "too_close_to_tell": 2}, "mean_difference": 0.17, "mean_absolute_difference_as_percent_of_the_mean_size": 23.8, "mean_absolute_difference_in_changes_between_members_as_percent_of_their_mean_size": 19.3}, "B2GP-PLYP-D3(BJ) against ωB97M-V": {"on_each_member's_sign": {"agree": 4, "disagree": 0}, "on_each_pair's_order": {"agree": 6, "disagree": 0}, "mean_difference": 0.105, "mean_absolute_difference_as_percent_of_the_mean_size": 14.7, "mean_absolute_difference_in_changes_between_members_as_percent_of_their_mean_size": 3.5}, "CCSD(T) against ωB97M-V": {"on_each_member's_sign": {"agree": 4, "disagree": 0}, "on_each_pair's_order": {"agree": 5, "disagree": 0, "too_close_to_tell": 1}, "mean_difference": 0.25, "mean_absolute_difference_as_percent_of_the_mean_size": 35.0, "mean_absolute_difference_in_changes_between_members_as_percent_of_their_mean_size": 21.1}}}, {"quantity": "the threshold at 0 K of dissociative ionisation, in eV", "methods_and_checks": ["A threshold is the least energy that an electron has to bring for the parts at rest, with no barrier or resonance calculated, and a negative one means that the step gives out energy. Single points in PySCF, in a triple-zeta basis with diffuse functions (quadruple zeta for CCSD(T)), on ωB97X-D3(BJ) structures, with a shared spin–orbit shift and, unless the value is vertical, zero-point energy. A member may never have been made. Each ion has the lowest form that any start reached. Other isomers weren't searched for, and may lie lower. The check that follows covers only the members that are marked as within it. On 16 measured thresholds of dissociative ionisation (of halomethanes, three hydrides and three carbonyls), ωB97M-V is off by a mean of 0.25 eV (2.1%), which passes the limit of 3% that was set beforehand, as do its trends."], "members": [{"member": "e⁻ + SeO2F2 → SeOF2⁺ + O + 2 e⁻ (X = F)", "note": "ωB97M-V is 0.37 eV from CCSD(T) for this value, so the main value is unsure.", "ωB97M-V": 13.82, "PBE0-D3(BJ)": 13.84, "r²SCAN-D4": 14.01, "B2GP-PLYP-D3(BJ)": 14.01, "CCSD(T)": 14.19}, {"member": "e⁻ + SeO2Cl2 → SeOCl2⁺ + O + 2 e⁻ (X = Cl)", "ωB97M-V": 12.86, "PBE0-D3(BJ)": 12.87, "r²SCAN-D4": 13.06, "B2GP-PLYP-D3(BJ)": 13.1, "CCSD(T)": 13.21}, {"member": "e⁻ + SeO2Br2 → SeOBr2⁺ + O + 2 e⁻ (X = Br)", "note": "The methods disagree on the form of SeOBr2⁺: another is lower in PBE0-D3(BJ), r²SCAN-D4 and B2GP-PLYP-D3(BJ), by up to 0.41 eV.", "ωB97M-V": 12.5, "PBE0-D3(BJ)": 12.47, "r²SCAN-D4": 12.63, "B2GP-PLYP-D3(BJ)": 12.78, "CCSD(T)": 12.79}, {"member": "e⁻ + SeO2(OH)2 → SeO(OH)2⁺ + O + 2 e⁻ (X = OH, hydroxo)", "note": "ωB97M-V is 0.35 eV from CCSD(T) for this value, so the main value is unsure.", "ωB97M-V": 12.87, "PBE0-D3(BJ)": 12.85, "r²SCAN-D4": 13.0, "B2GP-PLYP-D3(BJ)": 13.03, "CCSD(T)": 13.23}], "agreement": {"margin": 0.05, "all methods": {"on_each_member's_sign": {"agree": 4, "disagree": 0}, "on_each_pair's_order": {"agree": 5, "disagree": 0, "too_close_to_tell": 1}}, "PBE0-D3(BJ) against ωB97M-V": {"on_each_member's_sign": {"agree": 4, "disagree": 0}, "on_each_pair's_order": {"agree": 5, "disagree": 0, "too_close_to_tell": 1}, "mean_difference": -0.005, "mean_absolute_difference_as_percent_of_the_mean_size": 0.2, "mean_absolute_difference_in_changes_between_members_as_percent_of_their_mean_size": 4.5}, "r²SCAN-D4 against ωB97M-V": {"on_each_member's_sign": {"agree": 4, "disagree": 0}, "on_each_pair's_order": {"agree": 5, "disagree": 0, "too_close_to_tell": 1}, "mean_difference": 0.163, "mean_absolute_difference_as_percent_of_the_mean_size": 1.2, "mean_absolute_difference_in_changes_between_members_as_percent_of_their_mean_size": 6.8}, "B2GP-PLYP-D3(BJ) against ωB97M-V": {"on_each_member's_sign": {"agree": 4, "disagree": 0}, "on_each_pair's_order": {"agree": 5, "disagree": 0, "too_close_to_tell": 1}, "mean_difference": 0.217, "mean_absolute_difference_as_percent_of_the_mean_size": 1.7, "mean_absolute_difference_in_changes_between_members_as_percent_of_their_mean_size": 10.3}, "CCSD(T) against ωB97M-V": {"on_each_member's_sign": {"agree": 4, "disagree": 0}, "on_each_pair's_order": {"agree": 5, "disagree": 0, "too_close_to_tell": 1}, "mean_difference": 0.343, "mean_absolute_difference_as_percent_of_the_mean_size": 2.6, "mean_absolute_difference_in_changes_between_members_as_percent_of_their_mean_size": 6.3}}}, {"quantity": "the threshold at 0 K of dissociative attachment, with the electron on what remains, in eV", "methods_and_checks": ["A threshold is the least energy that an electron has to bring for the parts at rest, with no barrier or resonance calculated, and a negative one means that the step gives out energy. Single points in PySCF, in a triple-zeta basis with diffuse functions (quadruple zeta for CCSD(T)), on ωB97X-D3(BJ) structures, with a shared spin–orbit shift and, unless the value is vertical, zero-point energy. A member may never have been made. Each ion has the lowest form that any start reached. Other isomers weren't searched for, and may lie lower. Thresholds of attachment aren't checked against measurements."], "members": [{"member": "e⁻ + SeO2F2 → SeOF2⁻ + O (X = F)", "note": "ωB97M-V is 0.36 eV from CCSD(T) for this value, so the main value is unsure.", "ωB97M-V": 0.03, "PBE0-D3(BJ)": 0.06, "r²SCAN-D4": 0.22, "B2GP-PLYP-D3(BJ)": 0.05, "CCSD(T)": 0.39}, {"member": "e⁻ + SeO2Cl2 → SeOCl2⁻ + O (X = Cl)", "ωB97M-V": -0.72, "PBE0-D3(BJ)": -0.7, "r²SCAN-D4": -0.6, "B2GP-PLYP-D3(BJ)": -0.69, "CCSD(T)": -0.43}, {"member": "e⁻ + SeO2Br2 → SeOBr2⁻ + O (X = Br)", "ωB97M-V": -0.79, "PBE0-D3(BJ)": -0.77, "r²SCAN-D4": -0.67, "B2GP-PLYP-D3(BJ)": -0.72, "CCSD(T)": -0.54}, {"member": "e⁻ + SeO2(OH)2 → SeO(OH)2⁻ (as loosely held pieces) + O (X = OH, hydroxo)", "note": "SeO(OH)2⁻ has 1 stretched or broken Se–O bond (3.50 Å), 1 stretched or broken O–H bond (2.02 Å) and 1 new O–H contact at a bonding distance (0.97 Å). Without the long bonds, its pieces are SeO2 (Hirshfeld charge -0.81) and H2O (Hirshfeld charge -0.19). So this value isn't comparable with an intact ion's.", "ωB97M-V": 0.59, "PBE0-D3(BJ)": 0.61, "r²SCAN-D4": 0.69, "B2GP-PLYP-D3(BJ)": 0.46, "CCSD(T)": 0.71}], "agreement": {"margin": 0.05, "all methods": {"on_each_member's_sign": {"agree": 3, "disagree": 0, "too_close_to_tell": 1}, "on_each_pair's_order": {"agree": 5, "disagree": 0, "too_close_to_tell": 1}}, "PBE0-D3(BJ) against ωB97M-V": {"on_each_member's_sign": {"agree": 3, "disagree": 0, "too_close_to_tell": 1}, "on_each_pair's_order": {"agree": 6, "disagree": 0}, "mean_difference": 0.0225, "mean_absolute_difference_as_percent_of_the_mean_size": 4.2, "mean_absolute_difference_in_changes_between_members_as_percent_of_their_mean_size": 0.6}, "r²SCAN-D4 against ωB97M-V": {"on_each_member's_sign": {"agree": 3, "disagree": 0, "too_close_to_tell": 1}, "on_each_pair's_order": {"agree": 6, "disagree": 0}, "mean_difference": 0.133, "mean_absolute_difference_as_percent_of_the_mean_size": 24.9, "mean_absolute_difference_in_changes_between_members_as_percent_of_their_mean_size": 5.5}, "B2GP-PLYP-D3(BJ) against ωB97M-V": {"on_each_member's_sign": {"agree": 3, "disagree": 0, "too_close_to_tell": 1}, "on_each_pair's_order": {"agree": 5, "disagree": 0, "too_close_to_tell": 1}, "mean_difference": -0.0025, "mean_absolute_difference_as_percent_of_the_mean_size": 11.7, "mean_absolute_difference_in_changes_between_members_as_percent_of_their_mean_size": 12.5}, "CCSD(T) against ωB97M-V": {"on_each_member's_sign": {"agree": 3, "disagree": 0, "too_close_to_tell": 1}, "on_each_pair's_order": {"agree": 6, "disagree": 0}, "mean_difference": 0.255, "mean_absolute_difference_as_percent_of_the_mean_size": 47.9, "mean_absolute_difference_in_changes_between_members_as_percent_of_their_mean_size": 15.5}}}]}